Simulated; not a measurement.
{"formula": "Sr3ScBi3", "space_group": "C2/m", "property": "band gap", "method": {"name": "HSE06, without phonons or spin–orbit coupling, but for the values that name the coupling", "program": "dft", "known_error": "In our tests on 56 compounds of Tl, Pb or Bi, HSE06 without spin–orbit coupling missed the measured gap by 0.5 eV on average, and was usually too wide."}, "notes": ["The change that spin–orbit coupling makes to the gap is from HSE06 made self-consistent with it.", "In our tests on 16 gaps under 4 eV, HSE06 with the coupling was 0.2 eV narrower than measured on average, and it can be 1 eV narrower in an ionic crystal.", "Coordinates of k are in the reciprocal axes of the conventional cell."], "structure": {"cell": {"a": 9.334, "b": 14.138, "c": 8.293, "beta": 98.24}, "sites": [["Sr", "4g", 0, 0.1659, 0], ["Sr", "4h", 0, 0.2266, 0.5], ["Sr", "4i", 0.3996, 0, 0.1528], ["Sc", "4i", 0.1886, 0, 0.6423], ["Bi", "4i", 0.1041, 0, 0.2947], ["Bi", "8j", 0.1803, 0.335, 0.215]], "relaxed_in": "r²SCAN+rVV10", "starting_structure": "a calculated one from the Alexandria database"}, "values": {"band_gap_eV": 1.08, "gap_type": "indirect", "valence_top_at": "zone-boundary point k = (0, 1, 0)", "conduction_bottom_at": "Γ", "least_direct_gap_eV": 1.34, "least_direct_gap_at": "zone-boundary point k = (0, 1, 0.5)", "band_gap_with_spin_orbit_eV": 0.85, "least_direct_gap_with_spin_orbit_eV": 1.12}, "ground_state": {"method": "r²SCAN+rVV10", "program": "dft", "energy_above_hull_meV_per_atom": 66, "band_gap_eV": 0.88, "band_gap_with_spin_orbit_eV": 0.66, "magnetic_order": "none"}, "run_times": {"this_property": ["HSE06 single point with band energies (14 atoms, 30 k-points, bands at 4 k-points): 24 s on 32 vCPUs (AMD EPYC).", "HSE06 single point with band energies (14 atoms, 8 k-points, bands at 1 k-point): 18 s on 16 vCPUs (AMD EPYC).", "HSE06+SOC single point with band energies (14 atoms, 8 k-points, bands at 1 k-point): 60 s on 32 vCPUs (AMD EPYC).", "Together these used 50 vCPU-minutes."]}}